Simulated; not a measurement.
{"formula": "MnCu4Au", "space_group": "F-43m", "property": "magnetic ground state among collinear orders", "method": {"name": "r²SCAN", "program": "dft", "known_error": "On metals of V to Ni other than oxides and halides in our tests, it told rightly whether a magnet has a net moment or is an antiferromagnet in 82 of 96, made strong magnets' net moments 14% too large on average, and gave moments to 13 of 22 that have no magnetic order. Its competing phases and elements may have used any of our builds. Put on one zero, their energies agreed within 0.13 meV per atom in nine of ten, but about one magnetic run in fifty ended in another state."}, "notes": ["The moments are spins alone, and a site's is that within a sphere whose radius is about 0.4 of its atom's shortest bond.", "The values with spin–orbit coupling rest on a further run, with no atom moved and the spins started along c. All the others leave it out.", "Plain r²SCAN's moments in the antiferromagnetic metals that we tested were about right where the measured ones are large, but 1 to 2 μB too high where those are about 2 μB or less. Plain r²SCAN also gives moments, small or large, to many metals that have no magnetic order."], "caution": "Some of these results are doubtful; see the notes after them.", "values": {"magnetic_order": "antiferromagnetic", "kind_of_order_is_decided_in_this_method": true, "net_moment_μB_per_formula_unit": 0.0, "site_moments_μB": {"Mn": [4.24, -4.24], "Cu": 0.0}, "with_spin_orbit": {"sizes_of_spin_moments_μB": {"Mn": 4.22}}, "without_it_on_the_same_k_points": {"sizes_of_spin_moments_μB": {"Mn": 4.23}}, "list_of_orders": [{"order": "the ground state's order (spins opposed in 1/3 of the Mn–Mn pairs at 4.82 Å and 1/3 at 6.82 Å)", "energy_meV_per_magnetic_atom": -11.6}, {"order": "parallel spins", "energy_meV_per_magnetic_atom": 0}, {"order": "spins opposed in 2/3 of the Mn–Mn pairs at 4.82 Å and none at 6.82 Å", "energy_meV_per_magnetic_atom": 8.0}, {"order": "spins opposed in half of the Mn–Mn pairs at 4.82 Å and all at 6.82 Å", "energy_meV_per_magnetic_atom": 34}]}, "structure": {"cell": {"a": 6.818}, "sites": [["Mn", "4a", 0, 0, 0], ["Cu", "16e", 0.6251, 0.6251, 0.6251], ["Au", "4c", 0.25, 0.25, 0.25]], "relaxed_in": "r²SCAN", "starting_structure": "a calculated one from the Alexandria database"}, "ground_state": {"method": "r²SCAN", "program": "dft", "energy_above_hull_meV_per_atom": 58}, "notes_on_the_results": {"notes": ["By their coarse meshes of k-points, the list's energies can be several meV off.", "Spins are opposed in 1/3 of the Mn–Mn pairs at 4.82 Å. The spins form (100) layers 3.4 Å apart, two up and two down.", "This is the lowest state found from five collinear starts. The list's distances and energies, per Mn, are from rougher runs with fewer k-points, on the structure relaxed from parallel spins. With the two compared states relaxed and with the full k-points, this state lies 15.1 meV per Mn below parallel spins. The list leaves out further states, from +35 up.", "In its magnetic order, a distortion strains the crystal by up to 0.2% and shifts atoms by up to 0.03 Å, which is averaged out in the structure that is given."]}}